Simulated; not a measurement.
{"formula": "BaBeTh2N4", "space_group": "Cmcm", "property": "spin–orbit splittings at the band edges", "method": {"name": "r²SCAN with spin–orbit coupling", "program": "dft", "known_error": "In our tests on 11 semiconductors with no atom heavier than tellurium, r²SCAN's split-off energies were typically 5% under the measured ones (in Carrier and Wei, arXiv:cond-mat/0403409), while its gaps are usually too narrow, and its spin splittings have had only one test against measurement (Sakano et al., arXiv:1205.3005)."}, "notes": ["The bands, and so the gap, were made self-consistent with spin–orbit coupling, with no atom moved.", "The crystal has an inversion, which with time reversal keeps every level twofold, so no band's spins are split.", "Coordinates of k are in the reciprocal axes of the conventional cell.", "The remaining notes are on the crystal's structure and ground state.", "The gap in r²SCAN is typically 20 to 30% too narrow, by our tests.", "With spin–orbit coupling a gap in r²SCAN is usually too narrow, so it needn't be nearer the real one than the gap without."], "values": {"r²SCAN_gap_without_the_coupling_eV": 1.19, "r²SCAN_gap_with_the_coupling_eV": 0.9, "valence_top_at": "zone-boundary point k = (0.5, 0.5, 0)", "conduction_bottom_at": "zone-boundary point k = (0, 1, 0)", "valence_spin_splitting_meV": 0, "valence_spin_splitting_coefficient_α_eV_Å": 0, "conduction_spin_splitting_meV": 0, "conduction_spin_splitting_coefficient_α_eV_Å": 0}, "structure": {"cell": {"a": 3.704, "b": 12.376, "c": 11.62}, "sites": [["Ba", "4c", 0, 0.0937, 0.25], ["Be", "4c", 0, 0.8072, 0.25], ["Th", "8f", 0, 0.3671, 0.0579], ["N", "4a", 0, 0, 0], ["N", "4c", 0, 0.4112, 0.25], ["N", "8f", 0, 0.2505, 0.6199]], "relaxed_in": "r²SCAN", "starting_structure": "a calculated one from the Alexandria database"}, "ground_state": {"method": "r²SCAN", "program": "dft", "energy_above_hull_meV_per_atom": 7, "magnetic_order": "none"}, "notes_on_the_results": {"notes": ["Without the coupling, neither edge is a threefold level that lies clear of the other bands, so no split-off energy is given."]}, "run_times": {"this_property": ["r²SCAN+SOC single point with band energies (16 atoms, 48 k-points, with a search for the band edges over many further k-points): 33 s on 16 vCPUs (Intel Xeon)."]}}